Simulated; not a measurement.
{"formula": "Ba2Ni2ClF7", "space_group": "P2_1/m", "property": "surface energy and band edges", "of": {"face": "(1 0 0)", "termination": "2 F, with 2 F at 0.09 Å and Ba at 0.31 Å beneath it as cut"}, "method": {"name": "r²SCAN+U (U = 2.4 eV on Ni) on a slab, with HSE06 for the band edges that are marked so", "program": "dft", "known_error": "Magnets with a gap are untested, and on ten faces of other crystals ionisation energies were on average 0.8 eV too low in r²SCAN and 0.4 eV off in HSE06, and up to 1.7 and 1.1 too low. No slab in those tests had a U."}, "notes": ["The slab was started in the crystal's magnetic order, and no other was tried at the face.", "The moments are sizes, for each element's outermost atoms, however deep those lie. Each is within a sphere whose radius is about 0.4 of its atom's shortest bond, so a change in that bond at the face changes the value by that alone.", "The cut breaks 15.7 Ba–F (2.67 to 2.80 Å) bonds per nm², for the two new faces together.", "With a U, the d or f electrons at a face may have several states, and no other was sought.", "The slab is bare and stoichiometric. A learned potential (PET-OMat) chose its cut and starting positions, from which r²SCAN+U relaxed it, with its middle held. A reconstruction may have been missed.", "The remaining notes are on the crystal's structure and ground state.", "In our tests on five chlorides and bromides, the gap in r²SCAN with a U was up to 1.5 eV too narrow. We have tested no fluoride, whose gap may be several eV too narrow.", "r²SCAN+U can choose the wrong magnetic order, or give one to a crystal that really has none."], "structure": {"cell": {"a": 7.619, "b": 5.788, "c": 8.814, "beta": 106.7}, "sites": [["Ba", "2e", 0.169, 0.25, 0.4113], ["Ba", "2e", 0.2065, 0.25, 0.9284], ["Ni", "2e", 0.6737, 0.25, 0.2665], ["Ni", "2e", 0.685, 0.25, 0.826], ["Cl", "2e", 0.6213, 0.25, 0.5321], ["F", "2e", 0.7464, 0.25, 0.0644], ["F", "4f", 0.127, 0.5094, 0.1579], ["F", "4f", 0.1398, 0.5037, 0.6558], ["F", "4f", 0.4938, 0.4978, 0.1738]], "relaxed_in": "r²SCAN+U (U = 2.4 eV on Ni)", "starting_structure": "a measured one from the Crystallography Open Database", "slab": {"atoms": 72, "thickness_A": 21.9, "surface_cell": {"a": 5.79, "b": 8.81, "gamma": 90.0}}}, "values": {"surface_energy_J_per_m2": 0.42, "ionisation_energy_eV": 6.94, "electron_affinity_eV": 2.23, "ionisation_energy_hse06_eV": 7.53, "electron_affinity_hse06_eV": 1.72, "gap_at_face_eV": 4.72, "tensile_surface_stress_averaged_over_directions_N_per_m": 0.7, "outer_atoms_move_out_from_slab_middle_A": {"F": -0.08}, "moment_within_spheres_of_topmost_atoms_μB": {"Ni": 1.71}, "their_moment_within_spheres_in_the_crystal_μB": {"Ni": 1.72}}, "ground_state": {"method": "r²SCAN+U", "program": "dft", "energy_above_hull_meV_per_atom": 0, "magnetic_order": "ferrimagnetic"}, "notes_on_the_results": {"notes": ["The remaining notes are on the crystal's structure and ground state.", "Its opposed Ni moments are equal, as in an antiferromagnet, and it counts as ferrimagnetic only because no symmetry relates their sites."]}, "run_times": {"this_property": ["The learned potential PET-OMat, first guess at the structure, which DFT may not use (24 atoms): 14 s on 4 vCPUs (AMD EPYC).", "The learned potential PET-OMat, screening and relaxations of candidate slabs, 4 runs: from 87 s (at most 96 atoms, 1 face) to 9.5 min (at most 96 atoms, 14 faces) on 16 vCPUs, summing to 19 min.", "r²SCAN+U relaxation in a fixed cell, 6 runs (spin-polarised, cell with vacuum): from 40 s (48 atoms, 9 k-points, 6 steps) to 2.0 min (72 atoms, 6 k-points, 4 steps) on 16 vCPUs, summing to 7.8 min.", "r²SCAN+U single point, 12 runs (spin-polarised): from 9 s (24 atoms, 36 k-points) to 66 s (72 atoms, 9 k-points, cell with vacuum) on 16 vCPUs, summing to 5.9 min.", "r²SCAN+U single point with band energies, 3 runs (72 atoms, spin-polarised, cell with vacuum): from 1.9 min (12 k-points, bands at 22 k-points) to 3.3 min (9 k-points, bands at 20 k-points) on 16 vCPUs, summing to 7.5 min.", "r²SCAN+U single point with band energies, 2 runs (24 atoms, bands at 1 k-point, spin-polarised): 42 s (18 k-points) and 57 s (24 k-points) on 4 vCPUs (Intel Xeon).", "HSE06 single point with band energies (24 atoms, 18 k-points, bands at 2 k-points, spin-polarised): 79 s on 16 vCPUs (Intel Xeon).", "HSE06 single point, 3 runs (48 atoms, spin-polarised, cell with vacuum): from 2.2 min (4 k-points) to 2.4 min (6 k-points) on 16 vCPUs (AMD EPYC), summing to 7.0 min.", "Together these used 13 vCPU-hours.", "These runs were for 3 cuts of its faces together."]}}